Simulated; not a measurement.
{"formula": "YScH2Cl4", "space_group": "P-6m2", "property": "refractive index and optical absorption", "method": {"name": "r²SCAN+rVV10 by independent particles, moved to HSE06's gap, without excitons, local fields, phonons or spin–orbit coupling", "program": "dft", "known_error": "In our tests on 54 crystals with direct gaps over 1.2 eV, it missed the refractive index measured below the gap by 3% on average, while Abbe numbers were about a quarter too high, and absorption near the edge was often only half the measured."}, "notes": ["Local fields would lower the index and the absorption most for light polarised perpendicular to its layers. In our tests on four layered semiconductors, that index less the one within the layers was 0.2 to 0.6 too high, so a large birefringence may be half the real one, and a small one many times too small or of the wrong sign.", "The onsets rest on HSE06's gap, which is too narrow in such halides, and leave out excitons, which lower a real edge and so take back part of that error. In our tests on five, that gap lay from 1.5 eV under the measured edge of absorption to 0.3 above it.", "The remaining notes are on the crystal's structure and ground state.", "The gap of a halide in r²SCAN+rVV10 is typically 25 to 35% too narrow, by our tests."], "values": {"refractive_index_at_long_wavelengths": 2.03, "electronic_permittivity": 4.11, "refractive_index_at_589_nm": 2.09, "refractive_index_at_589_nm_by_polarisation": {"across c": 2.15, "along c": 1.96}, "birefringence_at_long_wavelengths": 0.15, "birefringence_at_589_nm": 0.181, "abbe_number": 23, "onset_of_direct_absorption_at_1_per_μm_eV": 4.23, "onset_above_band_gap_eV": 0.0, "onset_of_direct_absorption_at_10_per_μm_eV": 4.24, "direct_absorption_at_589_nm_per_μm": 0, "efficiency_of_an_ideal_solar_cell_0.5_μm_thick_by_direct_absorption_percent": 0.0}, "structure": {"cell": {"a": 3.602, "c": 12.923}, "sites": [["Y", "1a", 0, 0, 0], ["Sc", "1b", 0, 0, 0.5], ["H", "1c", "1/3", "2/3", 0], ["H", "1f", "2/3", "1/3", 0.5], ["Cl", "2h", "1/3", "2/3", 0.3715], ["Cl", "2i", "2/3", "1/3", 0.1387]], "relaxed_in": "r²SCAN+rVV10", "starting_structure": "a calculated one from the Open Quantum Materials Database"}, "ground_state": {"method": "r²SCAN+rVV10", "program": "dft", "energy_above_hull_meV_per_atom": 23, "magnetic_order": "none"}, "notes_on_the_results": {"notes": ["Every transition is moved up by 0.80 eV, which makes the least direct gap 4.23 eV, as in HSE06. That is also its band gap.", "The transition across r²SCAN+rVV10's least direct gap, at Γ, is allowed: its Kane energy 2|p|²/m is 3.14 eV, as a mean over polarisations (4.7 across c and 0.00 along c). That is summed over the 2 transitions within about 0.03 eV of the lowest.", "Some polarisation reaches 1 per μm at 4.23 eV, and at 4.88 eV all of them do, a spread of 0.65 eV. By axis, it is first reached at 4.23 eV across c and 4.88 eV along c.", "Up to 11 eV, the mean ε₂, smoothed by 0.1 eV, has 5 peaks, of which the lowest in energy and the most prominent are 2.1 at 4.4 eV, 3.4 at 5.3 eV, 5.9 at 7.3 eV and 4.4 at 9.8 eV."]}, "run_times": {"this_property": ["HSE06 single point with band energies (8 atoms, 50 k-points, bands at 2 k-points): 13 s on 16 vCPUs (Intel Xeon).", "r²SCAN+rVV10 single point with independent-particle optics (8 atoms, 192 k-points, 66 bands, k·p interpolation between the k-points): 36 s on 4 vCPUs (Intel Xeon).", "r²SCAN+rVV10 single point with independent-particle optics (8 atoms, 192 k-points, 1 k-point for the optics, 25 empty bands): 21 s on 4 vCPUs (Intel Xeon).", "Together these used 7.3 vCPU-minutes."]}}